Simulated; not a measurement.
{"formula": "C8H22N2O7", "space_group": "P2_1", "property": "Bader charges", "method": {"name": "r²SCAN+rVV10, with Bader's analysis of the density", "program": "our DFT code", "known_error": "In our tests on over 100 crystals, our DFT code's and VASP's mean charges of an element differed by 0.01 e in the median, and by about 0.3 e at most, in perchlorates, where our DFT code's match a calculation with all the electrons."}, "notes": ["Sites are numbered by element in the order of the structure's list, and are given only where an element's atoms differ by 0.05 e or more.", "A Bader charge is not an oxidation state: in a salt it's usually smaller, and in an alloy it also counts how the atoms share the space.", "Our own script averages the atoms' charges, and gives any maximum of the density on a bond between two like atoms of a non-metal or metalloid to those atoms.", "The remaining notes are on the crystal's structure and ground state.", "In a crystal of molecules, the gap in r²SCAN+rVV10 was typically 35 to 45% narrower than by G₀W₀ in our tests."], "values": {"mean_charges_e": {"C": 0.56, "H": 0.31, "O": -1.26, "N": -1.24}, "charges_of_unlike_sites_e": {"C1": 0.06, "C2": 1.55, "C3": -0.03, "C4": -0.03, "C5": 0.3, "C6": 0.53, "C7": 0.34, "C8": 1.75, "H1": 0.13, "H2": 0.47, "H3": 0.02, "H4": 0.04, "H5": 0.02, "H6": 0.01, "H7": 0.04, "H8": 0.53, "H9": 0.04, "H10": 0.53, "H11": 0.64, "H12": 0.01, "H13": 0.01, "H14": 0.62, "H15": 0.01, "H16": 0.63, "H17": 0.08, "H18": 0.64, "H19": 0.48, "H20": 0.63, "H21": 0.63, "H22": 0.62, "O1": -1.26, "O2": -1.28, "O3": -1.27, "O4": -1.29, "O5": -1.25, "O6": -1.29, "O7": -1.2, "N1": -1.17, "N2": -1.32}, "mean_basin_volumes_Å3": {"C": 7.0, "H": 4.2, "O": 18.0, "N": 12.3}}, "structure": {"cell": {"a": 4.695, "b": 15.624, "c": 8.568, "beta": 102.78}, "sites": [["C", "2a", 0.0168, 0, 0.1777], ["C", "2a", 0.0357, 0.3756, 0.0088], ["C", "2a", 0.067, 0.558, 0.9686], ["C", "2a", 0.0763, 0.5395, 0.6789], ["C", "2a", 0.1171, 0.4106, 0.86], ["C", "2a", 0.1897, 0.2563, 0.3118], ["C", "2a", 0.2023, 0.3535, 0.2962], ["C", "2a", 0.4472, 0.3916, 0.4248], ["H", "2a", -0.0056, 0.3796, 0.313], ["H", "2a", 0.0293, 0.2884, 0.7634], ["H", "2a", 0.0107, 0.123, 0.0622], ["H", "2a", -0.0025, 0.2325, 0.2263], ["H", "2a", 0.0453, 0.0986, 0.3543], ["H", "2a", 0.026, 0.037, 0.9317], ["H", "2a", 0.0306, 0.4979, 0.5744], ["H", "2a", 0.1392, 0.3574, 0.6418], ["H", "2a", 0.1665, 0.2406, 0.4326], ["H", "2a", 0.2124, 0.8617, 0.3293], ["H", "2a", 0.1284, 0.1247, 0.6526], ["H", "2a", 0.2546, 0.9914, 0.2074], ["H", "2a", 0.3045, 0.5607, 0.0107], ["H", "2a", 0.296, 0.6883, 0.5168], ["H", "2a", 0.3091, 0.5552, 0.7077], ["H", "2a", 0.3715, 0.652, 0.3641], ["H", "2a", 0.3544, 0.4137, 0.8771], ["H", "2a", 0.3389, 0.0449, 0.6773], ["H", "2a", 0.452, 0.3939, 0.1339], ["H", "2a", 0.3887, 0.1731, 0.8821], ["H", "2a", 0.4366, 0.2121, 0.1729], ["H", "2a", 0.4596, 0.7587, 0.0474], ["O", "2a", 0.2101, 0.6775, 0.4041], ["O", "2a", 0.2179, 0.8513, -0.0053], ["O", "2a", 0.3276, 0.1057, 0.7031], ["O", "2a", 0.3612, 0.9359, 0.6168], ["O", "2a", 0.3763, 0.2208, 0.9543], ["O", "2a", 0.4411, 0.3729, 0.5679], ["O", "2a", 0.4477, 0.2157, 0.2883], ["N", "2a", 0.008, 0.3506, 0.7252], ["N", "2a", 0.2454, 0.3781, 0.1406]], "relaxed_in": "r²SCAN+rVV10", "starting_structure": "a measured one from the Crystallography Open Database"}, "ground_state": {"method": "r²SCAN+rVV10", "program": "our DFT code", "energy_above_hull_meV_per_atom": 88, "magnetic_order": "none"}, "notes_on_the_results": {"notes": ["The remaining notes are on the crystal's structure and ground state.", "Its volume ends 6% smaller than in the measured structure from which it began. The calculation leaves out thermal and zero-point expansion."]}, "run_times": {"this_property": ["Our DFT code, r²SCAN+rVV10 single point with Bader charges (78 atoms, 72 k-points): 39 s on 16 vCPUs (AMD EPYC)."]}}